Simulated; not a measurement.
{"material": "amorphous Zr₅₁Ti₂₈La₂₁ oxide", "family": "optical oxide films and glasses", "design": {"base": "Zr", "second": "Ti", "second_percent": 28, "third": "La", "third_percent": 21, "fourth": null, "fourth_percent": 0}, "nominal_atomic_percent": {"La": 7.25, "O": 65.46, "Ti": 9.67, "Zr": 17.62}, "method": "One cell of this glass, which learned potentials quenched from the melt and DFT then relaxed. One cell's values scatter about the glass's. Springs kept the hot anions from pairing. So fast a quench leaves more disorder than a real glass has, and the composition may really crystallise or unmix. VASP then calculated the cells in r²SCAN+rVV10 at one k-point, without spin. A cell counts as relaxed if no force is over 0.15 eV/Å. A learned potential proposes how the ions follow a strain or a field, and directions in which it slides are pinned. That can leave one cell's modulus a fifth too high. The moduli are Voigt's averages, an upper bound. Neighbours are counted within 1.32 times the cation's usual distance to its three nearest anions, and their means are over the cations. The mean bond length averages each kind of bond's median. The formation energy is from the elements' crystals and molecules, whose runs had their own cutoff and k-meshes, with no correction. The electrons' responses are plain r²SCAN's. The spectrum is of independent electrons on a finer mesh, with the empty bands raised by HSE06's shift. Tauc's line is fitted where α is 30,000 to 200,000 per cm, and no gap is given where it ends well below the cells' lowest transitions. The index is at 633 nm, from ε∞ in a finite field, with that spectrum's dispersion.", "check_against_measurements": {"summary": "Against measurements on dense films and bulk glasses of oxides and oxynitrides, this method's mean error, and its root-mean-square error in a change, were: density 1% low and 5% (45 cases); Young's modulus 18% low and 21% (29 cases); index 1% high and 3% (34 cases); dielectric constant κ 3% low and 37% (76 cases); Tauc gap 13% low and 23% (31 cases, and 1 with no value). Over amorphous materials of all sorts, they were 1% high and 2% for 50 bond lengths, and 1% high and 13% for 53 coordination numbers. No formation energy or thermal conductivity was compared.", "properties": {"density": {"bar": "met", "least_change_taken_as_resolved": "12%"}, "Young's modulus": {"bar": "missed, with an error in a change of 21% (23% among films), against a bar of 11% and 64% for predicting no change", "least_change_taken_as_resolved": "26%"}, "refractive index": {"bar": "missed, with an error in a change of 4.1% among films, against a bar of 3.5% and 19% for predicting no change", "least_change_taken_as_resolved": "7%"}, "dielectric constant κ": {"bar": "missed, with an error in a change of 37% (45% among films), against a bar of 15% and 90% for predicting no change", "least_change_taken_as_resolved": "57%"}, "Tauc gap": {"bar": "missed, with an error in a change of 23%, against a bar of 9% and 39% for predicting no change", "least_change_taken_as_resolved": "26%"}, "mean bond length": {"bar": "missed, with an error in a change of 2.7% among films, against a bar of 2% and 22% for predicting no change", "least_change_taken_as_resolved": "4%"}, "mean coordination number": {"bar": "missed, with an error in a change of 13% (15% among films), against a bar of 10% and 69% for predicting no change", "least_change_taken_as_resolved": "17%"}}}, "known_limit": "In the comparison with measurements, five of nine films with much La or Zr had a calculated κ of 1.6 to 1.8 times the measured one, though two of LaLuO₃ had a third too little. So a rise in κ that comes from adding either may not be real.", "atoms_in_the_cell": {"La": 8, "O": 64, "Ti": 9, "Zr": 17}, "density_g_per_cm3": 5.506, "youngs_modulus_gpa": 130.527, "mean_coordination": 6.647, "mean_bond_length_angstrom": 2.211, "formation_energy_ev_per_atom": -3.635, "bulk_modulus_gpa": 114.424, "shear_modulus_gpa": 49.824, "failures": [], "structure_from_the_learned_potential": {"cubic_cell_side_angstrom": 10.753, "positions_angstrom": {"La": [[1.252, 7.599, 0.011], [4.377, 5.746, 2.909], [10.467, 2.211, 2.125], [7.427, 7.306, 0.993], [7.524, 0.639, 4.707], [9.144, 4.009, 5.831], [7.9, 1.956, 8.259], [1.013, 2.087, 8.543]], "O": [[2.971, 7.909, 8.789], [4.032, 9.292, 6.604], [9.884, 8.861, 0.122], [0.919, 0.186, 1.353], [6.441, 9.78, 1.347], [3.872, 3.401, 1.618], [8.515, 5.979, 7.191], [5.524, 5.126, 6.711], [0.698, 2.753, 6.044], [2.161, 7.544, 6.387], [1.343, 10.033, 9.572], [1.478, 1.533, 3.865], [3.163, 1.299, 10.005], [3.56, 3.688, 4.63], [8.592, 8.941, 7.755], [9.147, 1.412, 6.176], [0.651, 3.141, 10.753], [0.334, 7.914, 8.141], [2.24, 6.085, 4.114], [0.453, 5.327, 6.46], [5.997, 7.586, 2.906], [6.126, 4.912, 1.178], [7.678, 6.633, 4.895], [0.213, 10.49, 7.243], [6.04, 4.181, 3.956], [0.961, 5.515, 9.433], [4.759, 6.995, 4.991], [4.872, 6.394, 8.801], [9.569, 3.629, 8.452], [8.973, 8.03, 2.571], [2.713, 0.612, 7.523], [8.596, 2.689, 3.662], [5.961, 1.68, 9.812], [6.858, 2.75, 6.044], [1.691, 3.666, 2.651], [6.303, 0.242, 7.29], [5.005, 9.773, 9.172], [9.954, 0.0, 3.885], [5.532, 9.77, 4.153], [8.346, 5.927, 9.984], [2.98, 5.33, 7.361], [6.636, 7.938, 9.536], [7.787, 10.474, 9.515], [8.871, 0.459, 1.498], [9.896, 1.084, 9.278], [3.255, 9.114, 0.448], [1.806, 9.905, 5.317], [3.291, 8.839, 3.544], [6.196, 4.239, 9.115], [6.267, 7.843, 7.036], [8.749, 3.372, 0.757], [3.702, 0.428, 1.934], [3.585, 3.991, 9.881], [4.194, 1.131, 4.773], [4.979, 7.518, 0.768], [10.428, 7.472, 4.76], [10.448, 4.819, 3.963], [2.759, 6.122, 1.115], [0.773, 8.095, 2.437], [7.827, 9.142, 5.21], [4.46, 2.811, 7.395], [10.735, 5.718, 1.208], [6.379, 2.191, 1.623], [8.434, 5.599, 2.458]], "Ti": [[4.596, 8.047, 9.841], [1.252, 6.271, 7.71], [5.364, 3.651, 5.613], [3.872, 10.103, 4.965], [6.782, 9.379, 8.15], [4.373, 4.432, 8.274], [10.036, 6.355, 2.85], [2.443, 0.031, 0.353], [6.42, 7.902, 4.669]], "Zr": [[3.25, 2.064, 3.19], [7.467, 3.832, 2.447], [9.912, 9.86, 9.091], [4.198, 7.096, 6.868], [6.988, 6.117, 8.471], [4.494, 0.862, 8.347], [4.661, 9.202, 2.084], [5.353, 3.361, 0.177], [1.536, 4.302, 4.776], [0.288, 0.755, 5.419], [8.948, 7.678, 6.096], [1.603, 7.967, 4.349], [2.163, 4.331, 0.736], [10.082, 9.608, 2.106], [1.96, 9.395, 7.524], [7.168, 0.594, 0.54], [9.809, 4.56, 10.225]]}}, "structure_relaxed_by_dft": {"cubic_cell_side_angstrom": 10.748, "positions_angstrom": {"La": [[1.26, 7.601, 0.008], [4.376, 5.748, 2.91], [10.461, 2.206, 2.127], [7.421, 7.3, 0.996], [7.507, 0.653, 4.704], [9.148, 4.008, 5.836], [7.895, 1.943, 8.238], [0.994, 2.08, 8.552]], "O": [[2.984, 7.913, 8.779], [4.032, 9.294, 6.582], [9.889, 8.86, 0.136], [0.925, 0.187, 1.37], [6.439, 9.792, 1.335], [3.864, 3.419, 1.613], [8.487, 5.97, 7.169], [5.505, 5.119, 6.698], [0.685, 2.767, 6.056], [2.15, 7.545, 6.391], [1.349, 10.041, 9.577], [1.49, 1.558, 3.887], [3.182, 1.302, 10.004], [3.56, 3.698, 4.63], [8.581, 8.899, 7.758], [9.144, 1.409, 6.187], [0.646, 3.125, 0.003], [0.339, 7.915, 8.165], [2.233, 6.081, 4.113], [0.445, 5.34, 6.449], [5.992, 7.59, 2.911], [6.116, 4.91, 1.167], [7.679, 6.638, 4.872], [0.2, 10.472, 7.241], [6.039, 4.176, 3.954], [0.965, 5.5, 9.436], [4.75, 6.986, 4.984], [4.866, 6.374, 8.801], [9.565, 3.627, 8.443], [8.976, 8.015, 2.573], [2.719, 0.61, 7.516], [8.587, 2.692, 3.654], [5.964, 1.673, 9.804], [6.86, 2.745, 6.049], [1.693, 3.67, 2.647], [6.3, 0.23, 7.278], [5.006, 9.761, 9.155], [9.964, 10.744, 3.893], [5.533, 9.771, 4.15], [8.347, 5.921, 9.978], [2.964, 5.335, 7.353], [6.619, 7.923, 9.534], [7.781, 10.444, 9.504], [8.867, 0.451, 1.532], [9.878, 1.066, 9.281], [3.258, 9.121, 0.447], [1.81, 9.91, 5.315], [3.298, 8.838, 3.547], [6.193, 4.224, 9.106], [6.252, 7.843, 7.034], [8.724, 3.347, 0.74], [3.692, 0.433, 1.946], [3.571, 3.993, 9.864], [4.241, 1.16, 4.755], [4.97, 7.522, 0.783], [10.425, 7.483, 4.751], [10.442, 4.816, 3.955], [2.764, 6.13, 1.114], [0.785, 8.083, 2.434], [7.826, 9.142, 5.212], [4.455, 2.806, 7.399], [0.002, 5.69, 1.206], [6.359, 2.185, 1.627], [8.442, 5.58, 2.434]], "Ti": [[4.598, 8.039, 9.839], [1.244, 6.271, 7.706], [5.354, 3.637, 5.611], [3.872, 10.121, 4.96], [6.777, 9.369, 8.156], [4.361, 4.443, 8.264], [10.042, 6.34, 2.841], [2.435, 0.032, 0.344], [6.414, 7.906, 4.673]], "Zr": [[3.26, 2.079, 3.176], [7.45, 3.831, 2.442], [9.899, 9.828, 9.08], [4.196, 7.098, 6.86], [6.984, 6.097, 8.474], [4.502, 0.874, 8.342], [4.664, 9.212, 2.083], [5.341, 3.358, 0.167], [1.541, 4.292, 4.765], [0.289, 0.759, 5.426], [8.947, 7.671, 6.084], [1.612, 7.969, 4.351], [2.148, 4.347, 0.723], [10.088, 9.598, 2.125], [1.962, 9.399, 7.526], [7.187, 0.61, 0.538], [9.799, 4.547, 10.222]]}}, "run_times": ["melt and quench on the learned potential PET-MAD-S 1.6 (with VASP's single points, to correct its pressure), 6 runs (98 to 104 atoms): 9,499 to 21,138 s each on 4 vCPUs (AMD EPYC).", "r²SCAN+rVV10 relaxation in VASP, 6 runs (98 to 104 atoms): 592 to 2,734 s each on 16 vCPUs (AMD EPYC, Intel Xeon).", "r²SCAN response to a field in VASP, 4 runs (98 to 104 atoms): 2,770 to 6,622 s each on 16 vCPUs (AMD EPYC).", "r²SCAN+rVV10 force constants in VASP, 4 runs (98 to 104 atoms): 723 to 1,391 s each on 16 vCPUs (AMD EPYC, Intel Xeon).", "r²SCAN+rVV10 elastic constants in VASP, 6 runs (98 to 104 atoms): 1,181 to 2,900 s each on 16 vCPUs (AMD EPYC).", "HSE06 levels in VASP, 4 runs (98 to 104 atoms): 234 to 763 s each on 16 vCPUs (AMD EPYC, Intel Xeon).", "r²SCAN optical spectrum in VASP, 4 runs (98 to 104 atoms): 1,167 to 1,685 s each on 16 vCPUs (AMD EPYC)."]}